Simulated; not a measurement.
{"formula": "Ti2Ir3Al", "space_group": "Cmmm", "property": "Bader charges", "method": {"name": "r²SCAN, with Bader's analysis of the density", "program": "our DFT code", "known_error": "In our tests on over 100 crystals, our DFT code's and VASP's mean charges of an element differed by 0.01 e in the median, and by about 0.3 e at most, in perchlorates, where our DFT code's match a calculation with all the electrons."}, "notes": ["Sites are numbered by element in the order of the structure's list, and are given only where an element's atoms differ by 0.05 e or more.", "A Bader charge is not an oxidation state: in a salt it's usually smaller, and in an alloy it also counts how the atoms share the space.", "Our own script averages the atoms' charges, and gives any maximum of the density on a bond between two like atoms of a non-metal or metalloid to those atoms.", "Electrons between the atoms, as in an electride, count as an atom's unless the density has a maximum there.", "The values leave out spin–orbit coupling."], "values": {"mean_charges_e": {"Ti": 1.57, "Ir": -1.76, "Al": 2.14}, "charges_of_unlike_sites_e": {"Ti1": 1.54, "Ti2": 1.53, "Ti3": 1.6}, "mean_basin_volumes_Å3": {"Ti": 8.7, "Ir": 21.6, "Al": 4.9}}, "structure": {"cell": {"a": 4.441, "b": 13.402, "c": 5.849}, "sites": [["Ti", "2a", 0, 0, 0], ["Ti", "2d", 0, 0, 0.5], ["Ti", "4i", 0, 0.3354, 0], ["Ir", "4l", 0, 0.5, 0.2492], ["Ir", "8n", 0, 0.1724, 0.2525], ["Al", "4j", 0, 0.3362, 0.5]], "relaxed_in": "r²SCAN", "starting_structure": "a calculated one from the Alexandria database"}, "ground_state": {"method": "r²SCAN", "program": "our DFT code", "energy_above_hull_meV_per_atom": 100, "magnetic_order": "none"}, "run_times": {"this_property": ["Our DFT code, r²SCAN single point with Bader charges (12 atoms, 540 k-points): 22 s on 16 vCPUs (Intel Xeon)."]}}